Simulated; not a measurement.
{"film": "amorphous In–Ga–Zn oxide (In:Ga:Zn = 2:3:1)", "defect": "one added H", "method": "Plane-wave PAW DFT in VASP 6.6.1, with the potentials In_d, Ga_d_GW, Zn, O and H, at 450 eV, in a periodic amorphous cell of about 72 metal atoms, made self-consistent at the one k-point (¼, ¼, ¼). Each run begins with a rough one in PBEsol, which in a charged cell gives a BRMIX warning, as it starts from neutral atoms. Every run is a single point at a structure that r²SCAN relaxed in our DFT code, in a cell that a learned potential had quenched. A defect's structure is a minimum from a search about one site. It needn't be the lowest there, nor its charge the stable one. The cell has one defect for about 100 O, and a uniform background cancels any charge. Its O are matched to the perfect film's by the least movement, which also names any vacant site, and a distance from the defect is from the nearest of that site and its H. r²SCAN and LAK are meta-GGAs, and HSE06 is a screened hybrid. A shift is a core electron's binding energy, as XPS sees it, less its element's mean in the perfect cell. An initial-state shift has no hole, and is that of the depth of r²SCAN's 1s level, for the metals too. A shift with the hole comes from the cost in total energy of taking an electron from one atom's O 1s, In 3d, Ga 2p or Zn 2p shell and out of the cell, while the valence electrons relax, without spin, and the atoms and the other core electrons are held. That cost less the 1s level's depth is set against its mean over eight O, or two atoms of that metal, drawn at random from the perfect cell, and the difference is added to the initial-state shift. A defect's cell is aligned with the perfect one on the levels of the half of the atoms that lie furthest from the defect. The atoms described are any hydroxyl's O, the nearest metal to any H on metal and, where electrons are trapped, the nearby metal or pair of metals whose spheres gain most s electrons in r²SCAN. Beside an H, those must also match the metals that hold the electrons in our DFT code. If that leaves no O or no metal, the most changed one is added, which is that within 4 Å whose 1s level the defect moves most, up or down. In, Ga and Zn count as bonded to O within 2.65, 2.35 and 2.5 Å, and to H within 2.45, 2.2 and 2.25, and H to O within 1.3.", "film's_making": "The film is modelled by 8 cubic, periodic and stoichiometric cells of 174 atoms, with no surface and no hydrogen of their own. A learned potential cooled each from a melt, at 10 K/ps from 1,900 to 700 K, at no pressure. r²SCAN relaxed the cells to zero pressure, though a cube keeps a shear stress of about 1 GPa, and aged them: it put a vacancy (neutral, and +2) or a proton at each O, or a hydride beside each metal atom, relaxed, undid that and relaxed again, and kept any form that was over 0.04 eV lower with no O–O or metal–metal bond. A wider search can still find lower ones. A sputtered or ALD film isn't made so, and its structure may differ.", "known_errors": "An initial-state shift can have the wrong sign beside a defect: in our first 450 or so defects, r²SCAN's hole added 0.4 to 1.0 eV at a hydroxyl, and took 0.3 to 1.0 eV from a metal with trapped electrons, 0.2 ± 0.1 from a hydride's metal and 0.1 ± 0.2 from an O beside a vacancy. Beside a charged defect that was alone, with no free carriers, the shifts would be roughly 0.2 eV higher for each positive charge and lower for each negative one, which can be 100% of them, and that isn't added. The few drawn atoms leave the zero of the shifts with a hole unsure by about 0.04 eV, or 8% of a shift of 0.5 eV. In five defects' cells, a cutoff of 600 eV or four k-points moved r²SCAN's shifts by at most 0.01 eV, or 2% of their mean size. Between gases, such shifts were within about 5% of those of PySCF with all electrons, though each metal had only two or three gases. No larger cell was tried, and no second code has repeated a film.", "lab_check": "Against hydroxyls' measured O 1s shifts in eight crystalline hydroxides and oxyhydroxides, r²SCAN's were 14% (0.16 eV) off on average, mostly too small, which passes our bar of 25%. LAK's and HSE06's were 12% off. In amorphous InGaZnO₄, ZnGa₂O₄ and ZnAl₂O₄, seven separations of O 1s from a metal's line, less the same in that metal's own oxide, were 92% (0.23 eV) off in r²SCAN, which misses that bar, though the sources themselves scatter by 0.1 to 0.3 eV. The shifts of metal–metal bonds in GaSe and InSe had the right sign and were 33% too small, but are too few for a test. No shift at a vacancy or a hydride was checked.", "series": "XPS shifts: added H atoms in amorphous In–Ga–Zn oxide (In:Ga:Zn = 2:3:1)", "cell": {"name": "cell 3, site 127", "atoms_with_no_defect": "In24 Ga36 Zn12 O102", "side_Å": 12.95, "film's_density_g/cm³": 5.81}, "charge": "−1", "hydrogen_is": "a hydroxyl", "atoms_within_4_Å_of_the_defect_or_described_below,_by_their_numbers_in_this_cell,_xyz_in_Å": "H 174: 0.00 0.00 0.00; O 75: -0.54 0.39 0.70; O 154: 0.14 -1.33 -1.70; Ga 37: -2.33 -0.24 1.02; Ga 51: -0.06 1.94 1.68; O 149: 0.72 1.76 -1.81; Ga 29: -0.11 0.33 -2.76; O 167: -1.93 0.06 -2.35; O 121: 3.01 0.47 -0.03; O 127: -2.39 -1.97 0.03; Ga 43: 1.82 -1.82 -2.20; Zn 60: 2.63 1.18 -1.80; O 170: 1.69 2.57 1.61; In 4: -1.01 -3.07 -1.29; Zn 62: 1.64 -2.83 1.22; O 94: -2.56 1.53 1.85; O 131: 2.62 -2.37 -0.63; O 72: 0.67 -2.24 2.85; O 82: -0.51 1.41 3.43; O 76: 1.99 -0.24 -3.17; O 92: -3.76 0.40 -0.08; O 103: 0.33 -3.88 0.16; O 126: -2.73 -1.17 2.56; Ga 49: 3.32 1.78 1.21; O 142: -0.65 3.71 1.34; In 11: -1.03 1.37 -5.05", "about_this_form": ["In r²SCAN this form's highest filled level lies over the conduction edge or within 0.3 eV of it, so in a larger cell the band may take its electrons.", "Its H is bonded as at charge +1, and metals nearby trap the two further electrons. Except in Ga-rich films with no In, such forms nearly always lie over their site's form at +1 in HSE06, even with the Fermi level at the conduction edge."], "atoms": [{"line": "O 1s of atom 75", "is": "a hydroxyl's O", "neighbours_(and_how_many_O_each_metal_has)": "Ga at 1.89 Å (4 O), Ga at 1.92 Å (5 O); H at 0.972 Å", "from_the_defect_Å": 0.97, "in_the_perfect_film": "Ga at 1.87 Å (4 O), Ga at 1.90 Å (4 O), Ga at 1.91 Å (5 O)", "moved_from_there_Å": 0.4, "initial-state_shift_in_r²SCAN_eV": 1.39, "of_which_the_change_from_the_perfect_film_eV": 0.57, "shift_with_the_hole_eV": {"r²SCAN": 2.27, "LAK": 2.38, "HSE06": 2.32}}, {"line": "In 3d of atom 11", "is": "a metal with a share of the trapped electrons", "neighbours": "O at 2.08, 2.22, 2.25 and 2.56 Å; nearest metal Ga at 2.68 Å", "from_the_defect_Å": 5.34, "in_the_perfect_film": "O at 2.06, 2.10, 2.13, 2.13 and 2.62 Å; nearest metal In at 3.20 Å", "moved_from_there_Å": 1.14, "s_electrons_gained_in_r²SCAN": 0.17, "initial-state_shift_in_r²SCAN_eV": -0.12, "of_which_the_change_from_the_perfect_film_eV": -0.49, "shift_with_the_hole_eV": {"r²SCAN": -0.77, "LAK": -0.79, "HSE06": -0.84}}], "other_atoms_within_4_Å": {"columns": "the atom (and its neighbours), its distance from the defect in Å, its initial-state shift in r²SCAN, and the change in that from the perfect film, in eV", "rows": ["O 154 (InGa2) 2.16 -0.10 -0.32", "Ga 37 (5 O) 2.55 0.31 0.07", "Ga 51 (4 O) 2.57 0.68 0.13", "O 149 (Ga2Zn) 2.62 -0.09 -0.28", "Ga 29 (4 O) 2.78 0.06 -0.08", "O 167 (InGa2) 3.04 -0.54 -0.47", "O 121 (InGaZn) 3.05 -0.25 0.07", "O 127 (InGa2Zn) 3.10 0.42 0.00", "Ga 43 (4 O) 3.39 -0.05 0.14", "Zn 60 (4 O) 3.40 0.15 0.19", "O 170 (InGa2) 3.47 0.15 -0.02", "In 4 (6 O) 3.48 -0.24 0.00", "Zn 62 (5 O) 3.49 -0.39 0.14", "O 94 (Ga3) 3.51 0.02 0.04", "O 131 (In2GaZn) 3.59 -0.09 0.06", "O 72 (InGaZn) 3.68 -0.51 0.04", "O 82 (Ga3) 3.74 0.35 -0.12", "O 76 (InGa2Zn, was InGaZn) 3.75 0.30 0.47", "O 92 (Ga4) 3.78 0.19 0.03", "O 103 (InGaZn2) 3.90 -0.16 -0.02", "O 126 (Ga2Zn) 3.93 0.04 -0.06", "Ga 49 (4 O) 3.96 -0.27 0.06", "O 142 (In3Ga) 4.00 0.65 0.04"]}, "initial-state_shifts_in_r²SCAN_of_the_cell's_101_O_other_than_a_hydroxyl's": {"mean_change_from_the_perfect_film_of_the_15_within_4_Å_eV": -0.04, "greatest_eV": {"here": 0.79, "at_the_same_sites_in_the_perfect_film": 0.82}, "number_over_+0.8_eV": {"here": 0, "at_the_same_sites_in_the_perfect_film": 2}}, "rough_addition_to_the_shifts_beside_the_defect_if_it_were_alone,_with_no_background_or_free_carriers,_as_a_point_charge_in_the_film's_calculated_static_permittivity_eV": -0.2, "mean_seconds_for_one_hole_on_16_vCPUs,_with_the_last_two_starting_from_r²SCAN's_orbitals": {"the start in PBEsol": 314, "r²SCAN": 526, "LAK": 749, "HSE06": 3520}, "run_times": ["r²SCAN ground state, with core levels and field gradients, in VASP, 2 runs (174 to 175 atoms): 784 to 988 s each on 16 vCPUs (AMD EPYC).", "single points with a core hole in r²SCAN, then LAK, then HSE06, in VASP, 2 runs (175 atoms): 4,629 to 5,592 s each on 16 vCPUs (AMD EPYC, Intel Xeon).", "LAK ground state, with core levels and field gradients, in VASP (175 atoms): 654 s on 16 vCPUs (Intel Xeon).", "HSE06 ground state, with core levels and field gradients, in VASP (175 atoms): 3,804 s on 16 vCPUs (Intel Xeon)."]}